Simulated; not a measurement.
{"formula": "Ba3Pd4Cu4", "space_group": "I-43m", "property": "plasma frequency and Fermi velocity", "method": {"name": "r²SCAN", "program": "The DFT code and BoltzTraP2 26.3.1", "known_error": "In our tests on 28 metals, its plasma frequencies missed the measured ones by 13% in the median and were mostly too high, most of all in the magnets Fe and FeSn, at 1.7 and 2.6 times the measured."}, "notes": ["BoltzTraP2 interpolated the bands from 220 irreducible k-points. The sums over the Fermi surface are at 300 K, without spin–orbit coupling. The plasma frequency is Drude's, unscreened. All electrons are taken to have one mean free path λ, which isn't calculated. Correlations that make electrons heavier are left out."], "caution": "Some of these results are doubtful; see the notes after them.", "values": {"plasma_frequency_eV": 1.36, "rms_fermi_velocity_1e5_m_per_s": 3.48, "resistivity_times_mean_free_path_1e-16_ohm_m2": 104}, "structure": {"cell": {"a": 7.876}, "sites": [["Ba", "6b", 0, 0.5, 0.5], ["Pd", "8c", 0.1265, 0.1265, 0.1265], ["Cu", "8c", 0.309, 0.309, 0.309]], "relaxed_in": "r²SCAN", "starting_structure": "a calculated one from the Alexandria database"}, "ground_state": {"method": "r²SCAN", "program": "dft", "energy_above_hull_meV_per_atom": 95, "magnetic_order": "none"}, "notes_on_the_results": {"notes": ["On their own k-mesh, these sums have 0.13 states per eV and atom at the Fermi level.", "In this method it has few carriers, whose number rests on a slight overlap of the bands, so these figures are only rough."]}, "run_times": {"this_property": ["r²SCAN single point with band energies, 2 runs (11 atoms, 6×6×6 k-mesh): 24 s (bands at 20 k-points) and 45 s (bands at 47 k-points) on 4 vCPUs (Intel Xeon).", "r²SCAN single point with band energies, 5 runs (11 atoms, 6×6×6 k-mesh): from 12 s (bands at 104 k-points) to 25 s (bands at 220 k-points) on 16 vCPUs (AMD EPYC), summing to 98 s.", "BoltzTraP2, band interpolation and Boltzmann transport, 4 runs (11 atoms, 5 bands): from 3 s (20 irreducible k-points) to 3 s (220 irreducible k-points) on 4 vCPUs (AMD EPYC), summing to 12 s.", "Together these used 32 vCPU-minutes."]}}